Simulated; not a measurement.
{"title": "HCl splitting its H–Cl bond, from starts over Zn and S, on bare zinc-blende ZnS(110)", "sort": "an etchant's dissociation", "process": "chemical etching, by neutral molecules or atoms in a vacuum, with no ions, light or solvent", "equation": "the surface + HCl(g) → Cl (on 1 Zn) + H (on 1 S), with the surface's Zn49–S56 parted", "notation": "A star marks an atom that is bound to the rest of the solid, a dot a dangling bond, and (g) one molecule or atom in the gas.", "surface": "bare zinc-blende ZnS(110).", "molecules": ["HCl, hydrogen chloride"], "series": [{"series": "A molecule parts over two of the surface's atoms (the proton's relay: none; the surface: bare zinc-blende ZnS(110); the atoms to which its halves are drawn: Zn and S)", "what_changes": "the etchant", "here": "HCl"}, {"series": "A molecule parts over two of the surface's atoms (the etchant: HCl; the proton's relay: none; the atoms to which its halves are drawn: a cation and S)", "what_changes": "the surface and its site", "here": "bare zinc-blende ZnS(110); Zn and S"}, {"series": "A molecule parts over two of the surface's atoms (the etchant: HCl; the proton's relay: none; the surface: bare zinc-blende ZnS(110); the atoms to which its halves are drawn: Zn and S; the earlier steps' gas: HCl)", "what_changes": "the number of earlier steps on that atom", "here": "0"}], "method": {"slab": "The slab was cut from the bulk crystal, with 5 atomic layers and a bare, relaxed back. The lowest 2 are held. For this record DFT relaxed all but the 24 held atoms of the slab's 60 (Zn₃₀S₃₀), in a periodic cell of 11.39 by 10.74 Å at 90° (1.22 nm²) that is 22.5 Å high. The cell's sides and the held atoms' places were set beforehand, with our DFT code, another plane-wave PAW code.", "dft": "Plane-wave PAW DFT in VASP 6.6.1, with a cutoff of 500 eV, a 2×2 mesh of k-points shifted from Γ by 0.5 and 0.5 of a step, Gaussian smearing of 0.01 eV and a dipole correction. Each gas is one molecule in a box, at the same cutoff. The PAW datasets are VASP's Cl_h, H_GW, S_h and Zn_GW, whose projectors are applied in real space on slabs. Structures were converged on r²SCAN+rVV10's own forces, to 0.03 eV/Å unless a doubt says otherwise, by our optimiser, in which a learned potential only chooses the next point. Each energy is then a single point from a fresh start, with its total moment held at a whole number. Where a closed shell on a slab had orbitals that polarise easily, or a narrow gap, a start with opposed moments was tried too, and a triplet if that won, if the gap was narrow or, in r²SCAN+rVV10, if one atom had filled and empty levels close together. A molecule with a small gap was tried at other total moments. Other methods began from r²SCAN+rVV10's moments, and on a slab kept an open shell's total. The lowest state is given, and that search can miss a lower one. The values in HSE06-D3(BJ), rev-vdW-DF2 and RPBE are such single points on r²SCAN+rVV10's structures, and not those methods' own minima or saddles. RPBE has no dispersion term, so can put a state that dispersion binds, as it does a large adsorbed molecule, far too high. Short launches in RPBE start each run, seed its spins, and print the charges of r²SCAN+rVV10's orbitals, which they then hold still. Their energies and forces, of which VASP can warn, aren't used. HSE06's exact exchange is on VASP's coarser grid (PRECFOCK = Fast), which by an estimate puts about 1% of such cases off by 0.02 to 0.05 eV, or over 10% of a small value.", "search": "Paths were searched with the potential PET-MAD (PET-MAD-S 1.6, learned from r²SCAN without spin), with D3(BJ) added. From 4 choices of reacting atoms it relaxed 98 poses with the bonds half made, tried to climb from 4 of them to saddles, and drove the bonds from 10 other starts, and found 13 paths, repeats included. The choices were of these sorts: over two bonded atoms; over two atoms that aren't bonded. 4 of the lowest paths were then tried in DFT. The record gives one that runs downhill from the gas if there is one, and otherwise the lowest, preferring those without side reactions. Each saddle has a negative curvature in DFT, and was followed down on both sides. A lower path, or another reaction altogether, may exist. Any barrier between the gas and the path's start wasn't searched for in DFT. Beside those counts, a second search from 24 new starts, with another learned potential, offered DFT two further paths. The path that is given came from it.", "zero_point_terms": "They are harmonic, from the vibrations of 8 atoms at and around the reacting bonds, with all the others held. DFT's are from central differences of 0.03 Å, which soften the turning of an X–H, so that a free H₂'s or HF's reads up to about 200i cm⁻¹. "}, "known_errors": ["This sort of step hasn't been checked against measurements. Where 17 saddles from the same search were set against experiments, mostly for small molecules on silicon and metals, r²SCAN+rVV10's energy from the gas was off by 0.38 eV on average (70% of their mean size), and too low in 16. These checks, and any counts of repeated searches, are from calculations in our DFT code, another code. The quickest 26 of 28 steps that were searched afresh in both codes had the same sort of outcome, though in one a search found only a part of the path. Their r²SCAN+rVV10 barriers and other energies differed by a mean 0.018 eV (under 2%), and by at most 0.05 eV but for two reaction energies (0.13 and 0.28 eV), whose searches probably found different products. The other 2 weren't compared.", "In a random 44 steps with a whole barrier, a harder search from another seed moved that by a mean 0.04 eV (3%), and lowered no highest saddle by over 0.05 eV, but in two it found only a barrier 0.3 or 0.5 eV (5 or 48%) higher. Of eight with a partial or stray path, it lowered one by 1.05 eV (75% of those barriers' mean). Of 11 with no barrier, it gave a saddle in one. ", "Energies are electronic ones, extrapolated to no smearing, with no zero-point, thermal or entropy terms and no spin–orbit coupling. They hold for this slab and coverage, and the slab's size wasn't varied for this case."], "doubts": ["Some of these results are doubtful; see the notes after them."], "reacting_bonds": {"mechanism_searched": "The molecule's Cl is drawn towards Zn, but may end elsewhere. Its H is drawn towards S, but may end elsewhere.", "site_and_mechanism": "over two bonded atoms", "bonds_to_break": ["Cl61–H62"], "pairs_that_the_search_drew_together": ["Zn49–Cl61", "S56–H62"]}, "outcome": "One saddle was found on the path.", "values": [{"quantity": "barrier", "definition": "The energy of the saddle less that of the adsorbed complex. The path itself starts 0.22 eV above the latter, and no barrier between those two was calculated.", "eV": {"r²SCAN+rVV10": 0.64, "HSE06-D3(BJ)": 0.68, "rev-vdW-DF2": 0.63, "RPBE": 0.58}, "agreement": "The slab's 3 methods with dispersion span 0.05 eV, or 8% of r²SCAN+rVV10's value.", "zero_point_term_to_add_eV": {"r²SCAN+rVV10": -0.07}}, {"quantity": "saddle's energy from the gas", "definition": "The energy of the saddle less that of the reactants apart. It's negative where the saddle lies below the gas's level.", "eV": {"r²SCAN+rVV10": 0.04, "HSE06-D3(BJ)": 0.09, "rev-vdW-DF2": 0.1, "RPBE": 0.5}, "agreement": "The slab's 3 methods with dispersion agree on the sign, and span 0.06 eV. RPBE, without dispersion, has the same sign as r²SCAN+rVV10.", "zero_point_term_to_add_eV": {"r²SCAN+rVV10": -0.04}}, {"quantity": "reverse barrier", "definition": "The energy of the saddle less that of the path's end.", "eV": {"r²SCAN+rVV10": 0.27, "HSE06-D3(BJ)": 0.3, "rev-vdW-DF2": 0.27, "RPBE": 0.28}, "agreement": "The slab's 3 methods with dispersion span 0.03 eV, or 11% of r²SCAN+rVV10's value.", "zero_point_term_to_add_eV": {"r²SCAN+rVV10": -0.09}}, {"quantity": "adsorption energy", "definition": "The energy of the adsorbed complex less that of the reactants apart. It's negative where the gas binds, before it reacts. Only places near the reacting sites were searched.", "eV": {"r²SCAN+rVV10": -0.6, "HSE06-D3(BJ)": -0.59, "rev-vdW-DF2": -0.53, "RPBE": -0.08}, "agreement": "The slab's 3 methods with dispersion agree on the sign, and span 0.07 eV, or 12% of r²SCAN+rVV10's value. RPBE, without dispersion, has the same sign as r²SCAN+rVV10.", "zero_point_term_to_add_eV": {"r²SCAN+rVV10": 0.04}}, {"quantity": "reaction energy", "definition": "The energy of the path's end less that of the reactants apart. It's negative where the step releases energy. The product is the minimum in which this path ends, and may not be the lowest.", "eV": {"r²SCAN+rVV10": -0.23, "HSE06-D3(BJ)": -0.21, "rev-vdW-DF2": -0.17, "RPBE": 0.22}, "agreement": "The slab's 3 methods with dispersion agree on the sign, and span 0.06 eV, or 26% of r²SCAN+rVV10's value. RPBE, without dispersion, has the opposite sign to r²SCAN+rVV10.", "zero_point_term_to_add_eV": {"r²SCAN+rVV10": 0.05}}, {"quantity": "reaction energy to the lowest product found", "definition": "The energy of the same bond's splitting, to the lowest product of a separate search over sites and conformers, which a learned potential proposed and DFT relaxed. No path to that product was calculated. This case's series take this value. Its route or site: over two bonded atoms. In it Zn49 is bonded to Cl61, S56, S43 and S60; S60 is bonded to H62, Zn53, Zn37 and Zn49; Cl61 is bonded to Zn49; H62 is bonded to S60.", "eV": {"r²SCAN+rVV10": -0.53, "HSE06-D3(BJ)": -0.53, "rev-vdW-DF2": -0.45, "RPBE": -0.05}, "agreement": "The slab's 3 methods with dispersion agree on the sign, and span 0.08 eV, or 15% of r²SCAN+rVV10's value. RPBE, without dispersion, has the same sign as r²SCAN+rVV10."}], "rate_constants": {"about": "log₁₀ of rates in s⁻¹ over one saddle at one site, by harmonic transition-state theory. Each takes its method's energies, and r²SCAN+rVV10's quantum vibrations of the atoms that the zero-point terms cover, with those under 50 cm⁻¹ raised to that. The spread is that of the methods with dispersion. It isn't the whole error, since tunnelling, other paths, anharmonic motion and the other atoms' entropy are left out. None is given where a barrier is too low for the theory, or from a molecule that the method binds by under 3kT. They haven't been checked against measurements, and aren't rates of growth or etching.", "tables": [{"of": "From the gas over the saddle. It's for a free site and an ideal gas at 1 Torr, and holds while adsorbed molecules mostly desorb again. None is given where they would mostly fill the site.", "rates": [{"celsius": 25, "log10_per_second": {"r²SCAN+rVV10": 2.8, "HSE06-D3(BJ)": 2.0, "rev-vdW-DF2": 1.8, "RPBE": -5.0}, "spread_in_decades": 1.0}, {"celsius": 250, "log10_per_second": {"r²SCAN+rVV10": 2.8, "HSE06-D3(BJ)": 2.4, "rev-vdW-DF2": 2.2, "RPBE": -1.7}, "spread_in_decades": 0.6}, {"celsius": 600, "log10_per_second": {"r²SCAN+rVV10": 2.9, "HSE06-D3(BJ)": 2.7, "rev-vdW-DF2": 2.6, "RPBE": 0.3}, "spread_in_decades": 0.3}]}, {"of": "From the adsorbed complex over the saddle. The molecule can desorb instead, so this doesn't rank gases by how readily they react.", "rates": [{"celsius": 25, "log10_per_second": {"r²SCAN+rVV10": 3.2, "HSE06-D3(BJ)": 2.5, "rev-vdW-DF2": 3.3, "RPBE": null}, "spread_in_decades": 0.8}, {"celsius": 250, "log10_per_second": {"r²SCAN+rVV10": 7.4, "HSE06-D3(BJ)": 7.0, "rev-vdW-DF2": 7.5, "RPBE": null}, "spread_in_decades": 0.5}, {"celsius": 600, "log10_per_second": {"r²SCAN+rVV10": 9.6, "HSE06-D3(BJ)": 9.4, "rev-vdW-DF2": 9.7, "RPBE": null}, "spread_in_decades": 0.3}]}, {"of": "Backwards from the path's end over the saddle.", "rates": [{"celsius": 25, "log10_per_second": {"r²SCAN+rVV10": 9.3, "HSE06-D3(BJ)": 8.8, "rev-vdW-DF2": 9.2, "RPBE": 9.1}, "spread_in_decades": 0.5}, {"celsius": 250, "log10_per_second": {"r²SCAN+rVV10": 10.6, "HSE06-D3(BJ)": 10.4, "rev-vdW-DF2": 10.6, "RPBE": 10.5}, "spread_in_decades": 0.2}, {"celsius": 600, "log10_per_second": {"r²SCAN+rVV10": 11.4, "HSE06-D3(BJ)": 11.2, "rev-vdW-DF2": 11.4, "RPBE": 11.3}, "spread_in_decades": 0.2}]}]}, "states": {"about": "All of these are r²SCAN+rVV10's, unless a key names another method. An atom's number is its place in the cell, and a bonded neighbour is any atom within about 1.3 times the sum of the covalent radii, which at a saddle can be a mere contact. Energies count from the surface before the step, with any arriving gas far away. An imaginary wavenumber is from DFT's curvature along a direction that the optimiser's model gave, so its size is roughly a lower limit. Stiff vibrations are the harmonic ones above 1300 cm⁻¹, of the atoms around the reacting bonds alone. A slab's gap and edges are those of the whole thin slab at its k-points, surface states and underside included, so they aren't the material's own. Those points omit Γ, so they can overstate even the slab's gap, and serve only to compare states. Where a molecule has no bound empty level, its LUMO is a state of its box. The dipole is the whole cell's, and is positive where its positive end is on top. Bader's charges are from VASP's smooth valence density, in basins that critic2 found, and in tests lay up to 0.23 e from those of our DFT code (about 6% of Si's, and 10% of H's). ", "in_order": [{"state": "the surface before the step", "is": "a minimum", "bonded_neighbours_Å": {"Zn49": "S60 2.25, S56 2.25, S43 2.27", "S56": "Zn51 2.25, Zn49 2.25, Zn39 2.31"}, "bader_charges_e": {"Zn49": 0.89, "S56": -0.88}, "gap_eV": {"r²SCAN+rVV10": 3.59, "HSE06-D3(BJ)": 4.3}, "band_edges_from_the_vacuum_eV": {"r²SCAN+rVV10": {"highest_filled": -6.51, "lowest_empty": -2.91}, "HSE06-D3(BJ)": {"highest_filled": -6.94, "lowest_empty": -2.64}}, "dipole_e_Å": 0.0}, {"state": "the arriving gas", "is": "a molecule of HCl", "lengths_Å": {"Cl61–H62": 1.28}, "stiff_vibrations_per_cm": [2979], "bonded_neighbours_Å": {"Cl61": "H62 1.28", "H62": "Cl61 1.28"}, "bader_charges_e": {"Cl61": -0.3, "H62": 0.3}, "homo_lumo_gap_eV": {"r²SCAN+rVV10": 7.79, "HSE06-D3(BJ)": 8.3}}, {"state": "the adsorbed complex", "is": "a minimum off the path, the lowest that was found with the gas whole, which may lie at another site", "energy_eV": -0.6, "lengths_Å": {"Cl61–H62": 1.35, "Cl61–Zn49": 2.55, "H62–S59": 2.05}, "stiff_vibrations_per_cm": [2029], "bonded_neighbours_Å": {"Zn49": "S60 2.28, S56 2.28, S43 2.31, Cl61 2.55", "S59": "Zn50 2.26, Zn54 2.28, Zn38 2.34", "Cl61": "H62 1.35, Zn49 2.55", "H62": "Cl61 1.35"}, "bader_charges_e": {"Zn49": 0.95, "S59": -0.91, "Cl61": -0.41, "H62": 0.38, "sum over the atoms from the gas": -0.03}, "gap_eV": {"r²SCAN+rVV10": 3.59, "HSE06-D3(BJ)": 4.29}, "dipole_e_Å": 0.03}, {"state": "the path's start", "is": "a minimum", "energy_eV": -0.38, "lengths_Å": {"Cl61–H62": 1.28, "Zn49–Cl61": 2.68, "S56–H62": 3.4}}, {"state": "the saddle", "is": "a saddle", "energy_eV": 0.04, "lengths_Å": {"Cl61–H62": 1.67, "Zn49–Cl61": 2.3, "S56–H62": 1.55}, "imaginary_wavenumber_per_cm": 237, "bonded_neighbours_Å": {"Zn49": "S60 2.23, S43 2.27, S56 2.70, Cl61 2.30", "S56": "H62 1.55, Zn51 2.26, Zn39 2.37, Zn49 2.70", "Cl61": "H62 1.67, Zn49 2.30", "H62": "S56 1.55, Cl61 1.67"}, "bader_charges_e": {"Zn49": 0.98, "S56": -0.83, "Cl61": -0.53, "H62": 0.29, "sum over the atoms from the gas": -0.24}, "gap_eV": {"r²SCAN+rVV10": 3.6, "HSE06-D3(BJ)": 4.31}, "dipole_e_Å": -0.19, "other_bonds_since_the_reactants": "Zn49–S56 parted"}, {"state": "the path's end", "is": "a minimum", "energy_eV": -0.23, "lengths_Å": {"Cl61–H62": 2.38, "Zn49–Cl61": 2.15, "S56–H62": 1.35}, "stiff_vibrations_per_cm": [2506], "bonded_neighbours_Å": {"Zn49": "Cl61 2.15, S60 2.23, S43 2.27", "S56": "H62 1.35, Zn51 2.28, Zn39 2.34", "Cl61": "Zn49 2.15", "H62": "S56 1.35"}, "bader_charges_e": {"Zn49": 0.95, "S56": -0.44, "Cl61": -0.6, "H62": 0.02, "sum over the atoms from the gas": -0.59}, "gap_eV": {"r²SCAN+rVV10": 3.55, "HSE06-D3(BJ)": 4.28}, "dipole_e_Å": -0.3, "other_bonds_since_the_reactants": "Zn49–S56 parted"}]}, "structures": {"about": "Positions in Å of the reacting groups and the atoms that hold them, with the vacuum along +z. The minima and saddles are r²SCAN+rVV10's. The slab is periodic in its plane, so two bonded atoms may be printed a cell apart.", "the path's start": "Zn39 5.68 8.09 11.91; S43 3.80 12.10 11.83; Zn49 3.79 10.48 13.45; Zn51 7.59 10.37 13.32; S56 5.69 9.31 13.87; S60 1.90 9.30 13.86; Cl61 3.80 11.98 15.67; H62 3.96 10.89 16.33", "the saddle": "Zn39 5.64 8.05 11.83; S43 3.80 12.10 11.81; Zn49 3.58 10.69 13.58; Zn51 7.67 10.36 13.32; S56 5.81 9.21 13.89; S60 1.89 9.25 13.87; Cl61 4.40 11.54 15.56; H62 5.24 10.29 14.84", "the path's end": "Zn39 5.68 8.05 11.86; S43 3.79 12.12 11.80; Zn49 3.28 11.07 13.76; Zn51 7.72 10.36 13.35; S56 6.07 8.93 13.99; S60 1.92 9.31 13.86; Cl61 4.32 11.76 15.51; H62 5.13 9.83 14.37"}, "notes_on_the_results": {"doubts": ["DFT also followed a path whose top lies 0.54 eV lower. It was passed over for a side reaction or for its product, so there may be an easier way."]}, "run_times": ["search for the step's paths with the learned potential PET-MAD and D3(BJ) (62 atoms): 255 s on 16 vCPUs (Intel Xeon).", "starts for a second search with the learned potential PET-MAD and D3(BJ) (62 atoms): 123 s on 8 vCPUs (AMD EPYC).", "searches for saddles and their ends with a learned potential, and not DFT (62 atoms): 12 s on one shared H100.", "single points on a second search's paths with the learned potential PET-MAD and D3(BJ) (62 atoms): 28 s on 4 vCPUs (AMD EPYC).", "r²SCAN+rVV10 relaxation in VASP, with the learned potential PET-MAD choosing the steps, 5 runs (60 to 62 atoms): 536 to 1,631 s each on 32 vCPUs (AMD EPYC, Intel Xeon).", "r²SCAN+rVV10 single point in VASP, after a rough start in RPBE, 8 runs (60 to 62 atoms): 437 to 1,019 s each on 32 vCPUs (AMD EPYC, Intel Xeon).", "r²SCAN+rVV10 relaxation of a molecule in VASP, with the learned potential PET-MAD choosing the steps (2 atoms): 57 s on 8 vCPUs (AMD EPYC).", "r²SCAN+rVV10 single point of a molecule in VASP, after a rough start in RPBE (2 atoms): 91 s on 8 vCPUs (AMD EPYC).", "r²SCAN+rVV10 search for saddles and their ends in VASP, with the learned potential PET-MAD choosing the steps (62 atoms): 30,201 s on 32 vCPUs (Intel Xeon).", "search for the lowest product with the learned potential PET-MAD and D3(BJ) (62 atoms): 136 s on 16 vCPUs (AMD EPYC).", "a single point in VASP, with no result as it ran out of memory, 4 runs: 263 to 308 s each on 16 vCPUs (Intel Xeon).", "rev-vdW-DF2 single point in VASP, after a rough start in RPBE, 4 runs (62 atoms): 355 to 857 s each on 32 vCPUs (AMD EPYC, Intel Xeon).", "RPBE single point in VASP, after a rough start in RPBE, 5 runs (60 to 62 atoms): 404 to 471 s each on 16 vCPUs (AMD EPYC, Intel Xeon).", "HSE06-D3(BJ) single point in VASP, after a rough start in RPBE, 5 runs (60 to 62 atoms): 1,345 to 4,817 s each on 32 vCPUs (AMD EPYC, Intel Xeon).", "rev-vdW-DF2 single point of a molecule in VASP, after a rough start in RPBE (2 atoms): 48 s on 8 vCPUs (AMD EPYC).", "RPBE single point of a molecule in VASP, after a rough start in RPBE (2 atoms): 26 s on 8 vCPUs (AMD EPYC).", "HSE06-D3(BJ) single point of a molecule in VASP, after a rough start in RPBE (2 atoms): 37 s on 8 vCPUs (AMD EPYC).", "rev-vdW-DF2 single point in VASP, after a rough start in RPBE (60 atoms): 586 s on 16 vCPUs (Intel Xeon).", "r²SCAN+rVV10 force constants by finite differences in VASP, 4 runs (60 to 62 atoms): 8,726 to 10,396 s each on 32 vCPUs (AMD EPYC, Intel Xeon).", "r²SCAN+rVV10 force constants by finite differences in VASP (2 atoms): 359 s on 8 vCPUs (AMD EPYC)."]}